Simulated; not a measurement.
{"formula": "BaGd2ZnO5", "space_group": "Pnma", "property": "the electronic and static permittivities, Born charges and optical vibrations at Γ", "method": {"name": "the dielectric response, starting from the crystal as relaxed in PBE0", "program": "our DFT code", "as_run": ["Our DFT code calculated the response to a field and the vibrations at Γ by perturbation theory in PBE0, for the relaxed crystal, in its magnetic order. The force constants come from a coarser k-mesh than usual, on which soft polar vibrations come out too soft."], "in_general": "Perturbation theory gives the electronic permittivity and, except in most magnets, the Born charges. Where it can't take the ground state's functional, another stands in. Harmonic vibrations give the ions' part. Against measurements, r²SCAN's electronic permittivity was typically 5% off (HSE06's 2%), at worst 31% high or 66% low, and the top frequency 3%. Across 120 crystals, r²SCAN's static permittivity was typically 4% off below 20, and 21% above. Our DFT code gives the electrons' response and force constants. A repeat uses VASP. Our own scripts take slopes where runs give only forces or Berry phases, impose symmetry and sum rules, find the modes, and apply Gonze and Lee's formulas."}, "notes": ["Our DFT code calculated the response to a field and the vibrations at Γ by perturbation theory in PBE0, for the relaxed crystal, in its magnetic order. The force constants come from a coarser k-mesh than usual, on which soft polar vibrations come out too soft."], "caution": "Some of these results are doubtful; see the notes after them.", "structure": {"cell": {"a": 12.468, "b": 5.763, "c": 7.169}, "sites": [["Ba", "4c", 0.0998, 0.25, 0.077], ["Gd", "4c", 0.2078, 0.25, 0.6184], ["Gd", "4c", 0.4256, 0.25, 0.8982], ["Zn", "4c", 0.3502, 0.25, 0.3087], ["O", "4c", 0.4012, 0.25, 0.5697], ["O", "8d", 0.066, 0.5047, 0.6661], ["O", "8d", 0.2249, 0.0035, 0.3543]], "relaxed_in": "PBE0", "starting_structure": "a measured one from the Crystallography Open Database"}, "values": {"electronic_permittivity": null, "static_permittivity": null, "refractive_index": null, "birefringence": null, "lowest_optical_vibration_at_Γ_in_cm⁻¹": null, "highest_vibration_at_Γ_without_the_longitudinal_shift_in_cm⁻¹": null, "highest_vibration_at_Γ_with_the_longitudinal_shift_in_cm⁻¹": null}, "notes_on_the_results": {"notes": ["This tool's values are printed only as calculated, and are too unsure to count as results. The response to a field didn't converge with the k-points of our usual mesh, and a run on a finer one gave no result.", "Electronic permittivity ε∞, with the ions held: 4.07 along a, 4.06 along b and 3.99 along c, with a mean of 4.04. Well below the gap and above the vibrations, the mean gives a refractive index of 2.010, and the birefringence is 0.020.", "Born charges in e, as means over directions, with their range over an element's sites: Ba +2.77, Gd +3.77 to +3.86, Zn +2.14, O −2.54 to −2.48.", "Static permittivity, with the ions free and the cell held: 20.9 along a, 26.1 along b and 21.0 along c, with a mean of 22.7. Of the 18.6 that the ions add to the mean, 2.40 comes from the vibration at 75 cm⁻¹ (kinetic energy 55% O, 34% Ba and 10% Gd), 2.17 from that at 286 cm⁻¹ (77% O and 17% Zn) and 2.11 from that at 202 cm⁻¹ (88% O). The lowest vibration that adds 0.1 or more is at 64 cm⁻¹ (75% Ba and 21% Gd), and adds 0.41. The polar vibrations' mean frequency, weighted by what each adds and taken over inverse squares, is 124 cm⁻¹.", "Optical vibrations at Γ, without the longitudinal shift, run from 48 to 596 cm⁻¹, and number 105. The lowest one's kinetic energy is 49% Gd, 28% O and 16% Ba, and the highest one's 99% O. With the field that a long polar wave brings, the highest frequency in any direction is 597 cm⁻¹."], "on_the_method": {"caveats": ["This tool's values are printed only as calculated, and are too unsure to count as results."]}}, "run_times": {"this_calculation": ["Our DFT code, PBE0 DFPT Γ-point phonons with their ground state (36 atoms, 8 k-points, spin-polarised): 3.9 h on 32 vCPUs (Intel Xeon).", "Our DFT code, PBE0 single point (36 atoms, 6 k-points, spin-polarised): 85 s on 16 vCPUs (AMD EPYC).", "Our DFT code, PBE0 DFPT permittivity and Born charges with their ground state (36 atoms, 6 k-points, spin-polarised): 11 min on 32 vCPUs (AMD EPYC).", "Our DFT code, PBE0 DFPT permittivity and Born charges with their ground state, unfinished (36 atoms, 24 k-points, spin-polarised): 10 h on 32 vCPUs (AMD EPYC).", "Together these used 452 vCPU-hours."]}}